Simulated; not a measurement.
{"formula": "La2YGaC", "space_group": "P4/mmm", "property": "electric field gradients and quadrupole couplings", "method": {"name": "r²SCAN", "program": "dft", "known_error": "In our tests on 74 crystals, 83 quadrupole couplings of various elements lay typically 10% from the measured ones, and within 25% four times in five, though small ones can be far off."}, "notes": ["The gradients are for atoms at rest. Vzz is the tensor's principal value of largest size. A coupling is the size of eQVzz/h, for the isotope's tabulated quadrupole moment Q (Stone, IAEA, INDC(NDS)-0833, 2021)."], "caution": "Some of these results are doubtful; see the notes after them.", "structure": {"cell": {"a": 5.19, "c": 4.897}, "sites": [["La", "2e", 0, 0.5, 0.5], ["Y", "1a", 0, 0, 0], ["Ga", "1c", 0.5, 0.5, 0], ["C", "1b", 0, 0, 0.5]], "relaxed_in": "r²SCAN", "starting_structure": "a calculated one from the Alexandria database"}, "values": {"sites": {"La": {"Vzz_1e21_V_per_m2": -32.1, "asymmetry": 0.12, "isotope": "139La", "quadrupole_coupling_size_MHz": 160, "highest_NQR_line_MHz": 34.2}, "Y": {"Vzz_1e21_V_per_m2": -26.3, "asymmetry": 0.0}, "Ga": {"Vzz_1e21_V_per_m2": -1.35, "asymmetry": 0.0, "Vzz_axis": "along c", "isotope": "69Ga", "quadrupole_coupling_size_MHz": 5.58, "highest_NQR_line_MHz": 2.79}, "C": {"Vzz_1e21_V_per_m2": 0.1, "asymmetry": 0.0}}}, "ground_state": {"method": "r²SCAN", "program": "dft", "energy_above_hull_meV_per_atom": 85, "magnetic_order": "none"}, "notes_on_the_results": {"notes": ["By Löwdin's projections, Ga's p orbital along the axis of Vzz holds 0.83 electrons, and the two across it 0.87 each on average. These counts move charge from anions to cations, so they compare only between sites with like neighbours, and to about 0.03 electron. In our tests an imbalance of under 0.2 electron followed the gradient poorly.", "At La, Y and C, a coarser mesh of k-points may change the gradient by up to a quarter, or by 0.04 × 10²¹ V/m² where it is small."]}, "run_times": {"this_property": ["r²SCAN single point with electric field gradients, 2 runs (5 atoms): 20 s (1,296 k-points) and 26 s (2,904 k-points) on 4 vCPUs.", "r²SCAN single point (5 atoms, 640 k-points): 12 s on 4 vCPUs (AMD EPYC).", "Together these used 3.9 vCPU-minutes."]}}